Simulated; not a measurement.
{"formula": "Ba5Sr4In4", "space_group": "I4/m", "property": "a calculation that gave no result", "of": {"calculation": "the spins' linear response", "settings": {"transition": "Curie", "functional": "r2SCAN"}}, "method": {"name": "the spins' linear response, for the crystal as relaxed in r²SCAN", "program": "dft"}, "caution": "The crystal's structure or ground state is in some doubt; see the notes after the results.", "structure": {"cell": {"a": 13.822, "c": 5.928}, "sites": [["Ba", "2a", 0, 0, 0], ["Ba", "8h", 0.1149, 0.3733, 0], ["Sr", "8h", 0.3143, 0.6095, 0], ["In", "8h", 0.1042, 0.7627, 0]], "relaxed_in": "r²SCAN", "starting_structure": "a calculated one, made by putting other elements into a structure from the Materials Project or the Crystallography Open Database and relaxing it with the learned potential PET-OMat"}, "ground_state": {"method": "r²SCAN", "program": "dft", "energy_above_hull_meV_per_atom": 21, "magnetic_order": "ferromagnetic", "kind_of_order_is_decided_in_this_method": false}, "notes_on_the_results": {"notes": ["The calculation in r²SCAN gave no ordering temperature. The response couldn't be completed, as happens where a moment dies on the finer mesh or the state is unstable, so there are no values.", "The remaining notes are on the crystal's structure and ground state.", "The magnetic order is undecided, since a rougher run with opposed spins, which are slight within the atomic spheres, ended near or below parallel spins and wasn't followed up. DFT often gives a metal weak moments that the real one lacks, so this one's may not be real."]}, "run_times": {"this_calculation": ["r²SCAN single point (13 atoms, 24 k-points, spin-polarised, light settings): 24 s on 4 vCPUs (AMD EPYC).", "r²SCAN single point with exchange couplings, stopped by an error (13 atoms, 192 k-points, spin-polarised): 2.8 min on 16 vCPUs (AMD EPYC).", "Together these used 46 vCPU-minutes."]}}